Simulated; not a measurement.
{"formula": "C6HCl6N", "space_group": "Pbcm", "property": "Bader charges", "method": {"name": "r²SCAN+rVV10, with Bader's analysis of the density", "program": "our DFT code", "known_error": "In our tests on over 100 crystals, our DFT code's and VASP's mean charges of an element differed by 0.01 e in the median, and by about 0.3 e at most, in perchlorates, where our DFT code's match a calculation with all the electrons."}, "notes": ["Sites are numbered by element in the order of the structure's list, and are given only where an element's atoms differ by 0.05 e or more.", "A Bader charge is not an oxidation state: in a salt it's usually smaller, and in an alloy it also counts how the atoms share the space.", "Our own script averages the atoms' charges, and gives any maximum of the density on a bond between two like atoms of a non-metal or metalloid to those atoms.", "The remaining notes are on the crystal's structure and ground state.", "In a crystal of molecules, the gap in r²SCAN+rVV10 was typically 35 to 45% narrower than by G₀W₀ in our tests."], "values": {"mean_charges_e": {"C": 0.36, "H": 0.14, "N": -1.28, "Cl": -0.17}, "charges_of_unlike_sites_e": {"C1": 0.78, "C2": 0.77, "C3": 0.14, "C4": 0.06, "C5": 0.04, "C6": 0.38}, "mean_basin_volumes_Å3": {"C": 8.6, "H": 4.8, "N": 15.3, "Cl": 28.3}}, "structure": {"cell": {"a": 8.214, "b": 16.797, "c": 7.023}, "sites": [["C", "4d", 0.0735, 0.1381, 0.25], ["C", "4d", 0.0865, 0.0026, 0.25], ["C", "4d", 0.2427, 0.1452, 0.25], ["C", "4d", 0.2578, 0.0015, 0.25], ["C", "4d", 0.3333, 0.0756, 0.25], ["C", "4d", 0.3578, 0.9257, 0.25], ["H", "4d", 0.4645, 0.0798, 0.25], ["N", "4d", 0, 0.0685, 0.25], ["Cl", "4d", 0.0287, 0.4164, 0.25], ["Cl", "4d", 0.0477, 0.7214, 0.25], ["Cl", "4d", 0.3384, 0.2358, 0.25], ["Cl", "4d", 0.4283, 0.4447, 0.25], ["Cl", "8e", 0.3139, 0.6326, 0.5428]], "relaxed_in": "r²SCAN+rVV10", "starting_structure": "a measured one from the Crystallography Open Database"}, "ground_state": {"method": "r²SCAN+rVV10", "program": "our DFT code", "energy_above_hull_meV_per_atom": 133, "magnetic_order": "none"}, "notes_on_the_results": {"notes": ["The remaining notes are on the crystal's structure and ground state.", "Its volume ends 6% smaller than in the measured structure from which it began. The calculation leaves out thermal and zero-point expansion."]}, "run_times": {"this_property": ["Our DFT code, r²SCAN+rVV10 single point with Bader charges (56 atoms, 48 k-points): 42 s on 16 vCPUs (Intel Xeon)."]}}